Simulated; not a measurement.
{"formula": "CuCrSe2", "space_group": "R3m", "property": "relaxed structure and formation energy", "method": {"name": "r²SCAN", "program": "dft", "known_error": "On compounds other than oxides and halides in our tests, it missed measured formation enthalpies by 0.06 eV per atom and volumes by 1.6% on average. Its competing phases and elements may have used one too. Put on one zero, their energies agreed within 0.13 meV per atom in nine of ten, but about one magnetic run in fifty ended in another state."}, "notes": ["A learned potential took the relaxation's first steps, and DFT finished it. No distortion of lower symmetry was looked for, except any that an order of spins or orbitals brings, so the crystal may be unstable against one.", "The hull is built from a list of measured and predicted phases of these elements, in the same method. Most of those were relaxed by a learned potential and then loosely by DFT, which in a few left the potential's cell as it was.", "In our tests the cohesive energies of 22 transition metals missed by 0.4 eV per atom on average, and a compound carries its elements' errors in proportion.", "A label such as Se1 counts that element's sites, in the structure's order.", "The formation energy is relative to fcc Cu, antiferromagnetic bcc Cr and trigonal Se.", "Its gap is called direct or indirect in the zone of the magnetic cell, which is twice as large as the crystal's primitive cell and folds its bands.", "r²SCAN can choose the wrong magnetic order, or give one to a crystal that really has none."], "caution": "Some of these results are doubtful; see the notes after them.", "values": {"formation_energy_eV_per_atom": -0.584, "energy_above_hull_meV_per_atom": 37, "cohesive_energy_eV_per_atom": 3.69, "band_gap_eV": 0.38, "gap_is_direct": false, "least_direct_gap_eV": 0.92, "density_g_per_cm3": 5.95, "volume_Å3_per_atom": 19.09, "magnetic_order": "antiferromagnetic", "kind_of_order_is_decided_in_this_method": true, "net_moment_μB_per_formula_unit": 0.0, "dimensions_of_bonding": 3, "is_polar": true, "nearest_neighbours_Å": {"Cu–Se": 2.32, "Cr–Se": 2.51}, "neighbours": {"Cu": "4 Se (1 at 2.32 and 3 at 2.47 Å) and 1 Cr at 2.73 Å [CuSe₄ tetrahedron, angles 98 to 119°]", "Cr": "6 Se (3 at 2.51 and 3 at 2.63 Å) and 1 Cu at 2.73 Å [CrSe₆ octahedron, angles 87 to 96°]", "Se1": "3 Cu at 2.47 Å and 3 Cr at 2.63 Å", "Se2": "1 Cu at 2.32 Å and 3 Cr at 2.51 Å"}, "shortest_distances_of_other_pairs_Å": {"Cu–Cu": 3.72, "Cr–Cr": 3.72}, "lowest_mixture_of_other_formulas": [{"formula": "CuCr2Se4", "space_group": "Fd-3m", "share_of_atoms": 0.875, "formation_energy_eV_per_atom": -0.709, "structure_is_from": "the Materials Project"}, {"formula": "Cu", "share_of_atoms": 0.125}], "energy_above_that_mixture_meV_per_atom": 37}, "measured": ["Measured at an unlisted temperature: a = 3.676 Å and c = 19.370 Å (Bongers et al., Journal of Physics and Chemistry of Solids 29, 977, 1968; COD 1534299). The relaxed volume is 1.1% larger. In the measured cell, the relaxed fractional coordinates put every atom within 0.10 Å of its measured place.", "The measured magnetic order of its Cr atoms is antiferromagnetic, by neutron scattering, on a powder, at low temperature (Niedziela et al., Nature Physics, 2018).", "The measured Néel temperature of its Cr atoms is 55 K (quoted by Niedziela et al., Nature Physics, 2018).", "The measured Debye temperature is 198 K, from the speeds of sound, on a polycrystal (assessed by Rahman et al., Journal of Physics: Energy, 2025).", "A real order can be non-collinear, or repeat over a longer distance than any of the few arrangements that are calculated.", "Measured: volume 18.89 Å³/atom (diffraction)."], "structure": {"cell": {"a": 3.725, "c": 19.067}, "sites": [["Cu", "3a", 0, 0, 0], ["Cr", "3a", 0, 0, 0.1434], ["Se", "3a", 0, 0, 0.397], ["Se", "3a", 0, 0, 0.8783]], "relaxed_in": "r²SCAN", "before_relaxation": {"source": "a measured one from the Crystallography Open Database", "space_group": "R3m", "cell": {"a": 3.676, "c": 19.37}, "sites": [["Cu", "3a", 0, 0, 0], ["Cr", "3a", 0, 0, 0.144], ["Se", "3a", 0, 0, 0.405], ["Se", "3a", 0, 0, 0.883]]}}, "notes_on_the_results": {"notes": ["Through its 4 Se, Cu shares a face with 1 Cr, and corners with 6 Cu (Cu–Se–Cu 98°) and 9 Cr. Through its 6 Se, Cr shares a face with 1 Cu, edges with 6 Cr, and corners with 9 Cu.", "Learned potentials relaxed some other structures of this formula and put them higher, and DFT didn't calculate them, so one may still be lower.", "The relaxed crystal is itself among the listed phases, one from the Materials Project, and the Materials Project or the COD lists a sample in its space group.", "Without a U, the gap in r²SCAN of a compound with moments on an open d shell can be several times too narrow."]}, "run_times": {"relaxation_and_ground_state": ["r²SCAN single point, 7 runs: from 5 s (4 atoms, 578 k-points, light settings) to 15 s (4 atoms, 1,600 k-points, spin-polarised, light settings) on 4 vCPUs (AMD EPYC), summing to 63 s.", "r²SCAN single point, 7 runs (spin-polarised): from 10 s (16 atoms, 196 k-points, light settings) to 52 s (16 atoms, 400 k-points, light settings) on 16 vCPUs (AMD EPYC), summing to 3.0 min.", "r²SCAN relaxation, 2 runs (4 atoms, spin-polarised): 12 s (256 k-points, 5 steps) and 12 s (500 k-points, 2 steps) on 4 vCPUs (AMD EPYC).", "r²SCAN relaxation, 2 runs (4 atoms, spin-polarised, 3 steps): 22 s (2,916 k-points) and 24 s (3,136 k-points) on 16 vCPUs (AMD EPYC).", "r²SCAN single point with band energies, 2 runs (8 atoms, 1,568 k-points, spin-polarised): 15 s (bands at 89 k-points) and 22 s (bands at 30 k-points) on 16 vCPUs (AMD EPYC).", "Together these used 76 vCPU-minutes."]}}